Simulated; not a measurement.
{"formula": "La5Cu2Au", "space_group": "I4/mcm", "property": "magnetic moments under pressure", "method": {"name": "r²SCAN, from cells of slightly less and more volume with the shape and atoms relaxed, at 0 K", "program": "dft", "known_error": "In our tests of r²SCAN on three strongly magnetic metals, the net moment's fall with pressure was within 12% of the measured one in two of them, but three times too small in YFe₂, and in 29 crystals whose d ln m/d ln V was 1 or more, another meta-GGA found no magnetic order in half, and typically differed by a factor of two in the rest."}, "notes": ["The values leave out spin–orbit coupling."], "caution": "Some of these results are doubtful; see the notes after them.", "values": {"log_moment_slope_with_log_volume": null, "hydrostatic_bulk_modulus_GPa": 45.8}, "structure": {"cell": {"a": 7.489, "c": 16.144}, "sites": [["La", "4c", 0, 0, 0], ["La", "16l", 0.1676, 0.6676, 0.1483], ["Cu", "8h", 0.3826, 0.8826, 0], ["Au", "4a", 0, 0, 0.25]], "relaxed_in": "r²SCAN", "starting_structure": "a calculated one from the Alexandria database"}, "ground_state": {"method": "r²SCAN", "program": "dft", "energy_above_hull_meV_per_atom": 47, "magnetic_order": "ferromagnetic", "kind_of_order_is_decided_in_this_method": false}, "notes_on_the_results": {"notes": ["With 2% less and more volume (steps of 0.02 in ln V), and the shape and atoms relaxed, in the same magnetic order, the pressure changes by +0.95 and −0.88 GPa, which is a bulk modulus of 45.8 GPa. Each 1% of volume changes a by 0.22% and c by 0.55%.", "The integral of the spin density's size, which is 0.26 μB per atom, changes by −0.78% when squeezed and by −0.07% when stretched. Those make no single slope, as where the spin state changes. The squeezed side alone gives a d ln m/d ln V of 0.39 and the stretched side −0.03, and neither counts as a result.", "Its elastic constants didn't settle whether the structure is mechanically stable, and these results are for it with its symmetry kept.", "The remaining notes are on the crystal's structure and ground state.", "The magnetic order is undecided, since the lowest states are too close to rank with confidence. DFT often gives a metal weak moments that the real one lacks, so this one's may not be real."]}, "run_times": {"this_property": ["r²SCAN relaxation in a fixed cell, 5 runs (16 atoms, 200 k-points, spin-polarised): from 82 s (1 step) to 3.6 min (3 steps) on 16 vCPUs (Intel Xeon), summing to 14 min."]}}